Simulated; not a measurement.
{"formula": "La2Ru2In3", "space_group": "P-1", "property": "orbital make-up of the electronic states", "method": {"name": "r²SCAN, with Löwdin's projections of the states", "program": "our DFT code", "known_error": "In our tests on 61 crystals, our DFT code and VASP agreed within 0.05 eV on a centre and 1 point on a share nine times in ten, but another choice of orbitals often changes a share by 10 to 60% of itself, and typically moves a centre by 0.1 eV, or by 0.3 for an early metal's d and 0.7 for a metal's p."}, "notes": ["Our DFT code projects the states on free atoms' orbitals, made orthogonal by Löwdin's method, and our own script averages over energy, so counts and shares are approximate.", "A shell's centre is the mean energy of the middle 80% of its filled states, over all its element's atoms, and its marks are the means around their 10% and 90% points. Its count includes its share of the bonds, so a formally empty shell has one too.", "Energies are from the Fermi level, and states are counted down to −12 eV, or −17 for La 5d, In 5s and In 5p. A shell may have gaps between its marks, so its centre is a mean and needn't be a level. Weight in a distant band can pull a mark far out, and the centre too.", "Densities of states are of both spins, and are converged to about 5%, except beside narrow peaks and in dips. Those at the Fermi level are averaged over about 0.1 eV, so beside a steep edge they take in its tail.", "The rest of the states lies in shells that aren't named, such as most elements' outer s, or in no orbital, as between the atoms. Most metals' empty p shells aren't projected on, so their neighbours' counts and shares take in part of that weight.", "The d shell of La is wide enough to take in part of the neighbours' states, so its weight in the filled states and at the Fermi level can be too high.", "The f shell of La is empty in the free atom, so its count is mixed in from other states, and its weight in the filled states and at the Fermi level depends much on the projection.", "These states are calculated without spin–orbit coupling, which would split In 5p."], "caution": "The crystal's structure or ground state is in some doubt; see the notes after the results.", "values": {"filled_shells": {"La 5d": {"electrons_per_atom": 2.2, "centre_eV": -2.45, "lower_mark_eV": -5.8, "upper_mark_eV": -0.8}, "La 4f": {"electrons_per_atom": 0.3, "centre_eV": -1.62, "lower_mark_eV": -3.1, "upper_mark_eV": -0.6}, "Ru 4d": {"electrons_per_atom": 7.4, "centre_eV": -1.97, "lower_mark_eV": -3.3, "upper_mark_eV": -0.9}, "In 5s": {"electrons_per_atom": 1.1, "centre_eV": -6.07, "lower_mark_eV": -7.7, "upper_mark_eV": -2.7}, "In 5p": {"electrons_per_atom": 2.0, "centre_eV": -2.74, "lower_mark_eV": -6.4, "upper_mark_eV": -0.8}}, "states_at_the_fermi_level_per_eV_per_atom": 0.33, "mean_states_per_eV_per_atom_in_ranges_from_the_fermi_level": {"−1.5 to 0 eV": 0.74, "−0.3 to 0 eV": 0.26, "0 to 0.3 eV": 0.39, "0 to 1.5 eV": 0.61}, "shares_at_the_fermi_level_percent": {"Ru 4d": 36, "In 5p": 25, "La 5d": 23, "La 4f": 4, "In 5s": 4, "the rest": 8}, "states_at_the_fermi_level_per_eV_per_atom_of_its_element": {"La 5d": 0.26, "La 4f": 0.047, "Ru 4d": 0.42, "In 5s": 0.03, "In 5p": 0.19}}, "structure": {"cell": {"a": 4.417, "b": 5.314, "c": 7.749, "alpha": 70.63, "beta": 77.83, "gamma": 75.1}, "sites": [["La", "2i", 0.4031, 0.5352, 0.7745], ["Ru", "2i", 0.4127, 0.0696, 0.203], ["In", "1a", 0, 0, 0], ["In", "2i", 0.1052, 0.1827, 0.5657]], "relaxed_in": "r²SCAN", "starting_structure": "a calculated one from the Alexandria database"}, "ground_state": {"method": "r²SCAN", "program": "our DFT code", "energy_above_hull_meV_per_atom": 46, "magnetic_order": "none"}, "notes_on_the_results": {"notes": ["Within 1.5 eV of the Fermi level the density of states, per eV and atom and averaged over about 0.1 eV, is highest (1.28) at −1.20 eV. Within 1.5 eV of the Fermi level it is lowest (0.25) at −0.20 eV.", "The remaining notes are on the crystal's structure and ground state.", "Another structure of this formula, one built by analogy with a form of Ce₂Ru₂In₃, in space group Pnma, lies 10 meV per atom below the crystal."]}, "run_times": {"this_property": ["Our DFT code, r²SCAN single point with density of states (7 atoms, 315 k-points, 2,016-point k-mesh for the density of states): 52 s on 16 vCPUs (AMD EPYC)."]}}